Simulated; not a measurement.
{"formula": "AgCu2F4", "space_group": "C2/c", "property": "magnetic ground state among collinear orders", "method": {"name": "r²SCAN+U (U = 3 eV on Cu)", "program": "dft", "known_error": "It can choose the wrong order, or give one to a crystal that really has none, and on three antiferromagnets of divalent Cu in our tests, r²SCAN with a U made the strongest coupling 1.3 to 1.9 times the measured one. Its competing phases and elements may have used any of our builds. Put on one zero, their energies agreed within 0.13 meV per atom in nine of ten, but about one magnetic run in fifty ended in another state."}, "notes": ["The moments are spins alone, and a site's is that within a sphere whose radius is about 0.4 of its atom's shortest bond.", "A label such as Cu2 counts that element's sites, in the structure's order.", "In our tests on five chlorides and bromides, the gap in r²SCAN with a U was up to 1.5 eV too narrow. We have tested no fluoride, whose gap may be several eV too narrow.", "Where Cu is beyond divalent, the gap and the moments can be false: r²SCAN with a U gave both to LaCuO₃, whose films are paramagnetic metals (Wang et al., arXiv:2504.07369, 2025).", "With a U, an order of the d orbitals can distort a crystal far more than it really does."], "caution": "Some of these results are doubtful; see the notes after them.", "values": {"magnetic_order": "antiferromagnetic", "kind_of_order_is_decided_in_this_method": false, "net_moment_μB_per_formula_unit": 0.0, "site_moments_μB": {"Cu2": [0.75, -0.75], "F2": [0.05, -0.05], "F1": [0.05, -0.05]}, "list_of_orders": [{"order": "parallel spins", "energy_meV_per_magnetic_atom": 0}, {"order": "spins opposed in half of the Cu–Cu pairs at 2.94 Å, 1/4 at 3.31 Å and half at 5.94 Å", "energy_meV_per_magnetic_atom": 14.8}, {"order": "spins opposed in all of the Cu–Cu pairs at 2.94 Å, half at 3.31 Å and all at 5.94 Å", "energy_meV_per_magnetic_atom": 24}, {"order": "spins opposed in all of the Cu–Cu pairs at 2.94 Å, half at 3.31 Å and none at 5.94 Å", "energy_meV_per_magnetic_atom": 26}]}, "structure": {"cell": {"a": 7.606, "b": 10.49, "c": 5.205, "beta": 123.22}, "sites": [["Ag", "4e", 0, 0.3864, 0.25], ["Cu", "4a", 0, 0, 0], ["Cu", "4c", 0.25, 0.25, 0], ["F", "8f", 0.1001, 0.2001, 0.5834], ["F", "8f", 0.2182, 0.4242, 0.8651]], "relaxed_in": "r²SCAN+U (U = 3 eV on Cu)", "starting_structure": "a calculated one from the Alexandria database"}, "ground_state": {"method": "r²SCAN+U", "program": "dft", "energy_above_hull_meV_per_atom": 140}, "notes_on_the_results": {"notes": ["By their coarse meshes of k-points, the list's energies can be several meV off.", "The crystal's relaxation began in space group I4_1/a with 14 atoms in the primitive cell, and didn't keep that symmetry.", "The magnetic order is undecided, since a start with parallel spins from this structure ends lower. The values are for the lowest order that the search found. Spins are opposed in half of the Cu2–Cu2 pairs at 3.22 Å.", "This is the lowest state, but for one that is told of below, found from 13 collinear starts. The list's distances and energies, per magnetic atom, are from rougher runs with fewer k-points, on the structure relaxed from parallel spins. The order that ends lowest has half at 2.94 Å and half at 5.94 Å opposed. With the two compared states relaxed and with the full k-points, this state lies 155 meV per magnetic atom below parallel spins. The list leaves out further states, from +26 up. The atoms that count as magnetic here are half of the Cu.", "This order ends lower than any in the list, after a relaxation that strains the crystal by up to 15.6% and shifts atoms by up to 0.25 Å.", "A start with parallel spins that is relaxed from this order's structure ends 0.3 meV per magnetic atom below it, whether or not its spins stayed parallel, which leaves the order in doubt. So the larger difference holds a change of structure, and isn't only a coupling of the spins.", "The electrons with a U may settle in several states, and this is the lowest that a search found in this cell. The orbitals with a U have less symmetry than the starting structure, and the atoms were free to follow."]}}